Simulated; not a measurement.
{"formula": "Ca2Pt4AuGa3", "space_group": "P-4m2", "property": "electric field gradients and quadrupole couplings", "method": {"name": "r²SCAN", "program": "dft", "known_error": "These runs use's own PAW data, which differ from the ground state's."}, "notes": ["The gradients are for atoms at rest. Vzz is the tensor's principal value of largest size. A coupling is the size of eQVzz/h, for the isotope's tabulated quadrupole moment Q (Stone, IAEA, INDC(NDS)-0833, 2021). A site's number counts its element's sites in the structure's order.", "Spin–orbit coupling is left out, which can move the gradients at and beside Pt and Au. In our tests it moved some heavy elements' by next to nothing, and Bi's in Bi₂Se₃ by over half."], "caution": "Some of these results are doubtful; see the notes after them.", "structure": {"cell": {"a": 4.101, "c": 11.251}, "sites": [["Ca", "2g", 0, 0.5, 0.2554], ["Pt", "1a", 0, 0, 0], ["Pt", "1b", 0.5, 0.5, 0], ["Pt", "2g", 0, 0.5, 0.6557], ["Au", "1c", 0.5, 0.5, 0.5], ["Ga", "1d", 0, 0, 0.5], ["Ga", "2g", 0, 0.5, 0.8706]], "relaxed_in": "r²SCAN", "starting_structure": "a calculated one from the Alexandria database"}, "values": {"sites": {"Ca": {"Vzz_1e21_V_per_m2": 2.05, "asymmetry": 0.12, "isotope": "43Ca", "quadrupole_coupling_size_MHz": 2.02, "highest_NQR_line_MHz": 0.432}, "Pt1": {"Vzz_1e21_V_per_m2": 14.2, "asymmetry": 0.0}, "Pt2": {"Vzz_1e21_V_per_m2": 13.2, "asymmetry": 0.0}, "Pt3": {"Vzz_1e21_V_per_m2": -16.8, "asymmetry": 0.64}, "Au": {"Vzz_1e21_V_per_m2": -3.09, "asymmetry": 0.0, "Vzz_axis": "along c", "isotope": "197Au", "quadrupole_coupling_size_MHz": 40.9, "highest_NQR_line_MHz": 20.4}, "Ga1": {"Vzz_1e21_V_per_m2": -2.44, "asymmetry": 0.0, "isotope": "69Ga", "quadrupole_coupling_size_MHz": 10.1, "highest_NQR_line_MHz": 5.05}, "Ga2": {"Vzz_1e21_V_per_m2": -7.75, "asymmetry": 0.04, "isotope": "69Ga", "quadrupole_coupling_size_MHz": 32.0, "highest_NQR_line_MHz": 16.0}}}, "ground_state": {"method": "r²SCAN", "program": "dft", "energy_above_hull_meV_per_atom": 63, "magnetic_order": "none"}, "notes_on_the_results": {"notes": ["At Au, a coarser mesh of k-points changes the gradient by 9%.", "By Löwdin's projections in the DFT code, Au's d orbitals hold 9.65 electrons, and dxy + dx²−y² − (dxz + dyz)/2 − dz² is −0.03, with z along the axis of Vzz. These counts move charge from anions to cations, so they compare only between sites with like neighbours, and to about 0.03 electron. A positive imbalance makes Vzz more positive, but uneven p orbitals, which aren't counted, often outweigh it.", "The gradient at Pt1, Pt2 and Pt3 is what is left of large parts that cancel.", "The gradient at Au is less sure than the known error says. Those of linear gold(I) were 11 to 38% too small, and those of square-planar gold(III) up to 1.9 mm/s off, most of all where the measured one is near zero.", "At Ca, Pt1, Pt2, Pt3, Ga1 and Ga2, a coarser mesh of k-points may change the gradient by up to a quarter, or by 0.04 × 10²¹ V/m² where it is small.", "We haven't compared a gradient at Pt1, Pt2 and Pt3 with measurement, so the known error doesn't cover it."]}, "run_times": {"this_property": ["r²SCAN single point with electric field gradients (10 atoms, 1,960 k-points): 1.9 min on 4 vCPUs (Intel Xeon).", "r²SCAN single point with electric field gradients on a coarser k-mesh as a check (10 atoms, 968 k-points): 59 s on 4 vCPUs (Intel Xeon).", "r²SCAN single point (10 atoms, 432 k-points): 44 s on 4 vCPUs (AMD EPYC).", "Together these used 14 vCPU-minutes."]}}